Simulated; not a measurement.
{"formula": "Ag2BeSnS4", "space_group": "I-42m", "property": "effective masses", "method": {"name": "r²SCAN without spin–orbit coupling or phonons, as the bare bands' conductivity masses, averaged over each edge's carriers at 300 K", "program": "The DFT code and BoltzTraP2 26.3.1"}, "notes": ["A carrier's mass is the harmonic mean over directions.", "The distance to the next band is the least at one k-point, among the states within 0.1 eV of the edge.", "Spin–orbit coupling splits a degenerate valence top, and can make the holes' density-of-states mass lighter.", "The remaining notes are on the crystal's structure and ground state.", "r²SCAN puts Cu's and Ag's filled d levels too high, so such a compound's gap is typically 0.6 to 1.1 eV too narrow, and can close."], "caution": "Some of these results are doubtful; see the notes after them.", "values": {"electron_mass_mₑ": 0.22, "electron_masses_by_direction_mₑ": {"in the ab plane": 0.18, "along c": 0.39}, "electron_density_of_states_mass_mₑ": 0.22, "effective_density_of_conduction_states_at_300_K_per_cm3": 2.6e+18, "conduction_bottom_at": "Γ", "distance_to_the_next_conduction_band_eV": 1.71, "hole_mass_mₑ": 0.96, "hole_masses_by_direction_mₑ": {"in the ab plane": 1.0, "along c": 0.86}, "hole_density_of_states_mass_mₑ": 2.2, "effective_density_of_valence_states_at_300_K_per_cm3": 8.1e+19, "valence_top_at": "Γ", "distance_to_the_next_valence_band_eV": 0.0}, "structure": {"cell": {"a": 5.25, "c": 12.269}, "sites": [["Ag", "4d", 0, 0.5, 0.25], ["Be", "2a", 0, 0, 0], ["Sn", "2b", 0, 0, 0.5], ["S", "8i", 0.2258, 0.2258, 0.108]], "relaxed_in": "r²SCAN", "starting_structure": "a calculated one, made by putting other elements into a structure from the Materials Project or the Crystallography Open Database and relaxing it with the learned potential PET-OMat"}, "ground_state": {"method": "r²SCAN", "program": "dft", "energy_above_hull_meV_per_atom": 36, "magnetic_order": "none"}, "notes_on_the_results": {"notes": ["Two bands meet at the valence top.", "The gap of these bands, 0.79 eV, is well under HSE06's with spin–orbit coupling, 1.45, so a light band's mass is probably too light."], "on_the_method": {"known_error": "These bands' gap is far from HSE06's, which our tests don't cover, and a light band's mass can then be off by a factor of two or more."}}, "run_times": {"this_property": ["r²SCAN single point with band energies, 2 runs (8 atoms, 147 k-points): 13 s (bands at 46 k-points) and 20 s (bands at 67 k-points) on 4 vCPUs.", "r²SCAN single point with band energies, 4 runs (8 atoms, 147 k-points): from 8 s (bands at 250 k-points) to 12 s (bands at 320 k-points) on 16 vCPUs (AMD EPYC), summing to 40 s.", "BoltzTraP2, band interpolation and Boltzmann transport (8 atoms, 3 bands, 541 irreducible k-points): 16 s on 4 vCPUs (Intel Xeon).", "Together these used 14 vCPU-minutes."]}}